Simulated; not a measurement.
{"formula": "Ta5Nb4Ir", "space_group": "P4/mmm", "property": "electric field gradients and quadrupole couplings", "method": {"name": "r²SCAN", "program": "dft", "known_error": "These runs use's own PAW data, which differ from the ground state's."}, "notes": ["The gradients are for atoms at rest. Vzz is the tensor's principal value of largest size. A coupling is the size of eQVzz/h, for the isotope's tabulated quadrupole moment Q (Stone, IAEA, INDC(NDS)-0833, 2021). A site's number counts its element's sites in the structure's order.", "Spin–orbit coupling is left out, which can move the gradients at and beside Ta and Ir. In our tests it moved some heavy elements' by next to nothing, and Bi's in Bi₂Se₃ by over half."], "structure": {"cell": {"a": 3.282, "c": 16.341}, "sites": [["Ta", "1a", 0, 0, 0], ["Ta", "2g", 0, 0, 0.2055], ["Ta", "2g", 0, 0, 0.4052], ["Nb", "2h", 0.5, 0.5, 0.1016], ["Nb", "2h", 0.5, 0.5, 0.3048], ["Ir", "1d", 0.5, 0.5, 0.5]], "relaxed_in": "r²SCAN", "starting_structure": "a calculated one from the Alexandria database"}, "values": {"sites": {"Ta1": {"Vzz_1e21_V_per_m2": 1.93, "asymmetry": 0.0, "isotope": "181Ta", "quadrupole_coupling_size_MHz": 148, "highest_NQR_line_MHz": 31.7}, "Ta2": {"Vzz_1e21_V_per_m2": 2.38, "asymmetry": 0.0, "isotope": "181Ta", "quadrupole_coupling_size_MHz": 182, "highest_NQR_line_MHz": 39.1}, "Ta3": {"Vzz_1e21_V_per_m2": 1.23, "asymmetry": 0.0, "isotope": "181Ta", "quadrupole_coupling_size_MHz": 94.6, "highest_NQR_line_MHz": 20.3}, "Nb1": {"Vzz_1e21_V_per_m2": -0.51, "asymmetry": 0.0, "isotope": "93Nb", "quadrupole_coupling_size_MHz": 3.98, "highest_NQR_line_MHz": 0.664}, "Nb2": {"Vzz_1e21_V_per_m2": 4.94, "asymmetry": 0.0, "isotope": "93Nb", "quadrupole_coupling_size_MHz": 38.2, "highest_NQR_line_MHz": 6.37}, "Ir": {"Vzz_1e21_V_per_m2": -31.2, "asymmetry": 0.0, "Vzz_axis": "along c", "isotope": "191Ir", "quadrupole_coupling_size_MHz": 615, "highest_NQR_line_MHz": 307}}}, "ground_state": {"method": "r²SCAN", "program": "dft", "energy_above_hull_meV_per_atom": 75, "magnetic_order": "none"}, "notes_on_the_results": {"notes": ["By Löwdin's projections in the DFT code, Ir's d orbitals hold 7.92 electrons, and dxy + dx²−y² − (dxz + dyz)/2 − dz² is +0.02, with z along the axis of Vzz. These counts move charge from anions to cations, so they compare only between sites with like neighbours, and to about 0.03 electron. A positive imbalance makes Vzz more positive, but uneven p orbitals, which aren't counted, often outweigh it.", "The gradient at Ir is less sure than the known error says.", "At Ta1, Ta2, Ta3, Nb1 and Nb2, a coarser mesh of k-points may change the gradient by up to a quarter, or by 0.04 × 10²¹ V/m² where it is small."]}, "run_times": {"this_property": ["r²SCAN single point with electric field gradients (10 atoms, 2,352 k-points): 3.0 min on 4 vCPUs (Intel Xeon).", "r²SCAN single point with electric field gradients on a coarser k-mesh as a check (10 atoms, 1,176 k-points): 36 s on 4 vCPUs (Intel Xeon).", "r²SCAN single point (10 atoms, 484 k-points): 17 s on 4 vCPUs (AMD EPYC).", "Together these used 15 vCPU-minutes."]}}